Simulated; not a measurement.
{"property": "adsorption energy", "adsorbate": "Ni(EtCp)2", "adsorbate_name": "bis(ethylcyclopentadienyl)nickel", "adsorbate_formula": "C14H18Ni", "surface": "bare Cu(111)", "series": ["Adsorption of compounds of Ni on bare Cu(111), changing the ligands", "Adsorption of the compounds M(EtCp)2 on bare Cu(111), changing the central atom M", "Adsorption of Ni(EtCp)2 on the metals, nitrides and oxides that meet in selective deposition, changing the surface"], "definition": "The energy of the slab with one adsorbate, less those of the relaxed clean slab and the free adsorbate, so that a negative one means binding. It has no zero-point, thermal or spin–orbit term.", "method": "Plane-wave PAW DFT, with a dipole correction and Gaussian smearing of 0.2 eV, extrapolated to none. r²SCAN+rVV10 relaxed the slabs at a cutoff of 570 eV with a shifted 2×2 mesh, and their energies are single points with a shifted 3×3 mesh. rev-vdW-DF2 and vdW-DF2 each relaxed the lowest structure and its references again, with no search of its own (so a looser form may be lower in it) and with the slab scaled to its own lattice, at 510 eV (570 for vdW-DF2). The free adsorbate is in a box, at Γ with 0.01 eV of smearing, relaxed from a conformer that the learned potential OrbMol chose. The DFT code's cutoffs are the middle of a smooth edge, and its single points have its search for lower electronic states. Its runs with the adsorbate are spin-polarised, with a free moment.", "slab": "The slab was cut from the bulk crystal, with 4 atomic layers. The lowest 2 are held at the bulk's places. Its pattern was then repeated in a wider cell. Its cell has 108 Cu, and one adsorbate on one side, which is 0.67 per nm².", "search": "The learned potential PET-MAD with D3 and another learned potential proposed poses from 240 starts and 48 further moves. DFT took a few steps in 15 trials, and went on to relax 6. The search was for the whole molecule, and didn't look for its reactions, whose products may lie much lower. A further search with PET-MAD, from 80 more starts, let the molecule's ligands slip on its metal, and DFT's trials include its best whole poses. Starts were put in contact, so a barrier may lie between the gas and a structure here.", "known_errors": "Against 16 measured energies of NH₃ and small organic molecules on Cu, Ag, Au and Pt, r²SCAN+rVV10 failed our check. It missed them by 0.22 eV on average (31% of their mean), always binding too strongly, and changes between like cases by 0.22 eV (42%). The other methods' errors in the energies were 11% in rev-vdW-DF2, 34% in vdW-DF2 and 55% in RPBE (4 cases). None of those adsorbates had Ni. Against the RPA on its own structures, on Cu, Ru, Mo and TiN, r²SCAN+rVV10 bound molecules more strongly by 0.42 eV on average (44%, in 38 cases), and atoms and radicals by 0.45 eV (12%, in 17). rev-vdW-DF2 did so by 21% and 13%. In 70 random cases, two searches that were at least as thorough as this one differed by over 0.05 eV in five (by up to 1.2 eV, or about 50%), and in a sixth only one of them found a minimum with the molecule whole. So a lower structure is missed in a few per cent or more. In 25 cases, 1.3 to 2 times the area moved the energy by 0.02 eV on average (1%), and 0.19 at most. On ten metallic faces two more held layers moved CO's and O's energies by 0.06 eV on average (2%), and by 0.13 at most.", "adsorption_energy_eV": {"r²SCAN+rVV10": -1.36, "rev-vdW-DF2": -1.16, "vdW-DF2": -0.77}, "agreement": "The 3 functionals agree on the sign. They span 0.59 eV, or 43% of r²SCAN+rVV10's value.", "lower_product_from_another_start": {"about": "So in r²SCAN+rVV10 the whole adsorbate is at best metastable. The barrier to this wasn't calculated and may be high, and other products may lie lower.", "binding": "It is split into C7H9Ni (bonded to the surface's Cu) and C7H9 (bonded to the surface's Cu). Within the adsorbate 5 Ni–C bonds opened.", "energy_from_the_same_zero_eV": {"r²SCAN+rVV10": -2.54, "rev-vdW-DF2": -2.3, "vdW-DF2": -1.38}}, "log10_of_the_desorption_rate_per_s": {"about": "Only an estimate, which takes the binding energy for the barrier. Its prefactor of 1e16 per second is assumed, and could be off by two or three powers of ten. Each 0.1 eV of error in the energy is about another, and r²SCAN+rVV10 mostly binds too strongly, so the true rate is probably higher, and may lie outside the range. A reaction may come first.", "150 °C": {"r²SCAN+rVV10": 0, "range_over_the_functionals": [0, 7]}, "300 °C": {"r²SCAN+rVV10": 4, "range_over_the_functionals": [4, 9]}}, "in_r²SCAN+rVV10": {"geometry": {"about": "A bond here is a distance within 0.4 Å of the sum of two covalent radii, or 0.3 Å with H.", "binding": "1 of its C is bonded to 1 Cu of the surface.", "bonds_to_the_surface": {"adsorbate C (which had bonds to 2 C, 1 H and 1 Ni) to surface Cu": {"ang": [2.42], "bond_index_ICOBI": [0.08]}}, "height_of_its_lowest_C_over_the_outermost_Cu_ang": 2.45, "its_most_changed_bonds_free_and_adsorbed_ang": {"Ni–C": [[2.167, 2.139], [2.175, 2.149], [2.166, 2.145], [2.158, 2.138]], "C–C": [[1.418, 1.433], [1.422, 1.435], [1.426, 1.431], [1.421, 1.426]]}, "largest_move_in_the_slab_but_for_H_ang": {"Cu": 0.06}, "shortest_distance_to_its_periodic_images_ang": 5.27}, "parts_of_the_energy_eV": {"straining_the_slab": 0.03, "straining_the_adsorbate": 0.08, "between_its_periodic_images_without_the_slab": -0.01, "joining_the_two_in_those_shapes": -1.46}, "rVV10's_term_within_the_whole_eV": -0.75, "bader_charges_e": {"net_on_the_adsorbate's_atoms": 0.13, "at_its_closest_bonds_before_and_after": {"adsorbate C (which had bonds to 2 C, 1 H and 1 Ni)": [-0.12, -0.18], "surface Cu": [-0.03, 0.07]}}, "dipole_of_the_free_adsorbate_debye": 0.52, "work_function_clean_and_covered_eV": [4.94, 3.79], "d_band_centre_of_the_clean_site_from_the_fermi_level_eV": {"Cu": -2.6}, "moments_muB": {"free_adsorbate": 2.0, "clean_slab": 0.0, "slab_with_the_adsorbate": 1.73, "of_which_on_the_adsorbate_by_hirshfeld": 1.7}, "other_relaxed_structures": [{"binding": "Its C is near enough to the surface's Cu for a long or partial bond.", "closest_bonds": ["adsorbate C (which had bonds to 2 C, 1 H and 1 Ni) to surface Cu, 2.52 Å"], "energy_from_the_same_zero_eV": -1.35}], "structure": {"about": "In Å, from the slab's nearest atom, with z along the outward normal.", "cell_ang": [[13.081, 0.0, 0.0], [-6.541, 11.329, 0.0], [0.0, 0.0, 30.0]], "adsorbate": ["Ni 1.91 2.90 4.46", "C 2.29 1.54 2.84", "C 0.88 1.71 2.99", "C -0.10 0.62 3.30", "C -1.49 1.11 3.67", "C 0.59 3.08 2.76", "C 1.82 3.77 2.47", "C 2.87 2.80 2.54", "H 2.83 0.61 2.98", "H 0.31 -0.02 4.08", "H -0.17 -0.03 2.41", "H -2.15 0.27 3.88", "H -1.46 1.76 4.55", "H -1.93 1.67 2.84", "H -0.38 3.55 2.83", "H 1.94 4.84 2.43", "H 3.93 3.02 2.48", "C 3.07 2.49 6.21", "C 3.25 3.85 5.85", "C 4.55 4.50 5.50", "C 4.46 5.65 4.50", "C 1.96 4.47 5.91", "C 1.01 3.50 6.31", "C 1.69 2.27 6.50", "H 3.85 1.74 6.24", "H 5.01 4.87 6.42", "H 5.24 3.73 5.12", "H 3.81 6.45 4.86", "H 4.06 5.31 3.54", "H 5.44 6.08 4.31", "H 1.75 5.50 5.67", "H -0.05 3.66 6.43", "H 1.24 1.33 6.79"], "nearest_atoms_of_the_slab": ["Cu 0.00 0.00 0.00", "Cu 2.18 3.80 0.08", "Cu 4.38 2.52 0.00", "Cu 2.20 1.23 0.02", "Cu -0.02 2.53 0.02", "Cu 2.19 6.33 0.00", "Cu -2.19 1.27 0.01", "Cu -0.01 5.06 -0.01", "Cu 4.38 5.07 0.00", "Cu -2.18 -1.25 0.02", "Cu -2.19 3.79 0.01", "Cu 4.38 0.00 0.01", "Cu 0.00 -2.51 0.02", "Cu 2.19 -1.27 0.01", "Cu 6.55 3.79 0.02", "Cu -4.36 2.53 0.02"]}}, "as_the_other_functionals_relaxed_it": {"rev-vdW-DF2": {"lattice_longer_by_percent": 1.3, "bond_from_its_C_to_Cu_ang": 2.46}, "vdW-DF2": {"lattice_longer_by_percent": 5.4, "binding": "No atom of it is within bonding distance of the surface, and it has no ordinary hydrogen bond.", "distance_from_its_C_to_Cu_ang": 3.09}}, "orbital_levels_from_the_vacuum_eV": {"about": "An empty level within 1.2 eV of the vacuum is left out.", "r²SCAN+rVV10": {"free_adsorbate": {"highest_filled": -3.85, "lowest_empty": -2.01}}}, "runs_below": "They are those on the slab with its adsorbate, and any that ran out of memory. The references' had like inputs, and are left out with their warnings. The first steps were stopped after six on purpose, which the DFT code can call a failure.", "run_times": ["run in the DFT code that needed more memory, 2 runs: 20 to 24 s each on 8 vCPUs (AMD EPYC).", "relaxations with a learned potential, and not DFT (141 atoms): 45 s on one shared H100.", "search for poses with the learned potential PET-MAD-S 1.6.0 and D3, 2 runs (141 atoms): 1,806 to 2,569 s each on 16 vCPUs (AMD EPYC, Intel Xeon).", "r²SCAN+rVV10 first steps from several poses in the DFT code, 5 runs (141 atoms): 650 to 6,071 s each on 16 vCPUs (AMD EPYC, Intel Xeon).", "r²SCAN+rVV10 relaxation, 6 runs (141 atoms): 342 to 5,358 s each on 16 vCPUs (AMD EPYC).", "r²SCAN+rVV10 single point, 4 runs (141 atoms): 495 to 2,045 s each on 32 vCPUs (AMD EPYC).", "rev-vdW-DF2 relaxation, 2 runs (141 atoms): 620 to 983 s each on 16 vCPUs (AMD EPYC).", "rev-vdW-DF2 single point, 2 runs (141 atoms): 95 to 715 s each on 32 vCPUs (AMD EPYC, Intel Xeon).", "vdW-DF2 relaxation (141 atoms): 1,569 s on 16 vCPUs (AMD EPYC).", "vdW-DF2 single point (141 atoms): 591 s on 60 vCPUs (AMD EPYC).", "run in the DFT code that needed more memory: 1,005 s on 16 vCPUs (AMD EPYC).", "vdW-DF2 relaxation (141 atoms): 1,746 s on 32 vCPUs (Intel Xeon).", "vdW-DF2 single point (141 atoms): 194 s on 32 vCPUs (Intel Xeon)."]}